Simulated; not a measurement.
{"formula": "CeAgH2Br8", "space_group": "P-1", "property": "effective masses", "method": {"name": "r²SCAN+rVV10 without spin–orbit coupling or phonons, as the bare bands' conductivity masses, averaged over each edge's carriers at 300 K", "program": "The DFT code and BoltzTraP2 26.3.1", "known_error": "We have no test on magnets or on f bands, whose masses depend strongly on the functional."}, "notes": ["A carrier's mass is the harmonic mean over directions.", "The distance to the next band is the least at one k-point, among the states within 0.1 eV of the edge.", "The moments are held in their order, which a real crystal may have lost at 300 K. Another order, even of nearly the same energy, can halve or double a heavy mass.", "Values are capped at 50 mₑ. A heavier mass is only rough, and the interpolation's noise can make it far too light.", "The remaining notes are on the crystal's structure and ground state.", "r²SCAN leaves the 4f electron of trivalent Ce at the Fermi level, which can make an insulator a metal. A partly filled 4f shell has several states in r²SCAN, and a calculation can end in one that is up to 0.1 eV per atom above the lowest.", "r²SCAN+rVV10 can choose the wrong magnetic order, or give one to a crystal that really has none."], "caution": "Some of these results are doubtful; see the notes after them.", "values": {"electron_mass_mₑ": 2.8, "electron_masses_by_direction_mₑ": {"along b": 1.0, "at 18° from [10−1]": 12, "at 16° from [101]": "over 50"}, "electron_density_of_states_mass_mₑ": 7.4, "effective_density_of_conduction_states_at_300_K_per_cm3": 5e+20, "distance_to_the_next_conduction_band_of_its_spin_eV": 0.58, "hole_mass_mₑ": 2.8, "hole_masses_by_direction_mₑ": {"at 2° from b": 1.3, "at 18° from [10−1]": 4.1, "at 18° from [101]": 24}, "hole_density_of_states_mass_mₑ": 5.0, "effective_density_of_valence_states_at_300_K_per_cm3": 2.8e+20, "distance_to_the_next_valence_band_of_its_spin_eV": 0.01}, "structure": {"cell": {"a": 6.776, "b": 7.582, "c": 7.009, "alpha": 89.92, "beta": 96.46, "gamma": 106.8}, "sites": [["Ag", "1a", 0, 0, 0], ["Ce", "1c", 0, 0.5, 0], ["H", "2i", 0.2659, 0.8817, 0.3832], ["Br", "2i", 0.2509, 0.8313, 0.8712], ["Br", "2i", 0.2402, 0.5621, 0.3493], ["Br", "2i", 0.2514, 0.2993, 0.8704], ["Br", "2i", 0.2677, 0.0735, 0.3849]], "relaxed_in": "r²SCAN+rVV10", "starting_structure": "a calculated one from the Alexandria database"}, "ground_state": {"method": "r²SCAN+rVV10", "program": "dft", "energy_above_hull_meV_per_atom": 30, "magnetic_order": "antiferromagnetic"}, "notes_on_the_results": {"notes": ["Electrons: 1.03 mₑ along b, 12.5 at 18° from [10−1] and 150 at 16° from [101], with a harmonic mean of 2.84. Their density-of-states mass, with all bands and valleys, is 7.39 mₑ. At the edge's own wavevector, the next band of its spin lies 0.68 eV higher. Among the states within 0.1 eV of the edge, that vertical distance falls to about 0.58 eV.", "The gap of these bands, 0.37 eV, is well under HSE06's, 1.14, so their edges may be other states than the real ones, or have other shapes.", "The conduction band may be cerium's 4f, which r²SCAN misplaces.", "The magnetic cell is twice as large as the crystal's primitive cell. That folds the bands, so the next band can be the same one, brought from another wavevector.", "The remaining notes are on the crystal's structure and ground state.", "In r²SCAN+rVV10, a gap as narrow as this crystal's is often half the real one, or less.", "Its Ce comes out tetravalent, with no moment, which is doubtful in a compound without N, O, F or Cl: in our tests Ce was trivalent in all 30 such compounds that had a gap and a measured structure, though most of their formulas ask for that. So the real crystal, if it exists, may have moments on Ce, and then a narrower gap or none, whatever the method's usual error."]}, "run_times": {"this_property": ["r²SCAN+rVV10 single point with band energies, 6 runs (24 atoms, 60 k-points, spin-polarised): from 30 s (bands at 1 k-point) to 4.2 min (bands at 320 k-points) on 16 vCPUs, summing to 12 min.", "BoltzTraP2, band interpolation and Boltzmann transport (24 atoms, 14 bands, 566 irreducible k-points): 5 s on 4 vCPUs (Intel Xeon).", "Together these used 3.1 vCPU-hours."]}}